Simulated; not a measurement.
{"formula": "MoO3", "space_group": "Pna2_1", "property": "Seebeck coefficient against doping and temperature", "of": {"carriers": "electrons"}, "method": {"name": "Boltzmann equation at a constant relaxation time, on HSE06's bands with spin–orbit coupling, as our own script fitted them to its levels and r²SCAN's", "program": "The DFT code and BoltzTraP2 26.3.1"}, "notes": ["BoltzTraP2 interpolated the bands from 436 k-points that symmetry leaves distinct, and misses further points near the edges by about 1 meV.", "Each mass is that of one parabolic band with as many electrons and the same conductivity or Seebeck coefficient.", "The values without an axis are for grains of all orientations side by side.", "While one sign of carrier conducts, the coefficient depends on how the relaxation time changes with energy, and not on its length. The second set of values has scattering in proportion to the density of states, which in doped crystals missed measurements by more, nearly always falling short, and sometimes had the wrong sign.", "The highest power factor is sought among the dopings of 10¹⁷ to 10²¹ per cm³ that give the coefficient the carriers' own sign, and leave the Fermi level within 0.5 eV of the gap.", "Doping only moves the Fermi level in the static crystal's bands, which is crude at 10²¹ per cm³. Phonon drag and polarons are left out, and whether the crystal can be so doped or so heated isn't calculated.", "The remaining notes are on the crystal's structure and ground state.", "The gap in r²SCAN is typically 20 to 30% too narrow, by our tests."], "caution": "Some of these results are doubtful; see the notes after them.", "structure": {"cell": {"a": 5.587, "b": 5.423, "c": 7.164}, "sites": [["Mo", "4a", 0.0834, 0.006, 0], ["O", "4a", 0.0083, 0.9309, 0.2479], ["O", "4a", 0.1987, 0.2867, 0.4594], ["O", "4a", 0.2512, 0.7711, 0.5362]], "relaxed_in": "r²SCAN", "starting_structure": "a calculated one from the Alexandria database"}, "values": {"net_doping_per_cm3": [1e+18, 1e+19, 1e+20, 1e+21], "seebeck_coefficient_microvolt_per_K": {"300 K": [-546, -351, -188, -69], "600 K": [-677, -479, -288, -116], "900 K": [-730, -532, -335, -147]}, "seebeck_coefficient_with_scattering_by_density_of_states_microvolt_per_K": {"300 K": [-451, -256, -89, -61], "600 K": [-584, -388, -207, -97], "900 K": [-666, -468, -278, -125]}, "seebeck_coefficient_by_axis_microvolt_per_K": {"a": {"300 K": [-551, -357, -194, -65], "600 K": [-676, -479, -287, -111], "900 K": [-726, -528, -331, -142]}, "b": {"300 K": [-553, -359, -195, -65], "600 K": [-677, -480, -287, -111], "900 K": [-726, -528, -331, -142]}, "c": {"300 K": [-542, -347, -184, -71], "600 K": [-677, -480, -289, -118], "900 K": [-732, -534, -338, -150]}}, "conductivity_over_relaxation_time_1e18_per_ohm_m_s": {"300 K": [0.041, 0.4, 3.7, 33], "600 K": [0.035, 0.35, 3.5, 33], "900 K": [0.034, 0.34, 3.3, 32]}, "conductivity_over_relaxation_time_by_axis_1e18_per_ohm_m_s": {"a": {"300 K": [0.024, 0.24, 2.3, 20], "600 K": [0.021, 0.21, 2.1, 20], "900 K": [0.02, 0.2, 2.0, 19]}, "b": {"300 K": [0.023, 0.22, 2.1, 19], "600 K": [0.02, 0.2, 2.0, 19], "900 K": [0.019, 0.19, 1.9, 18]}, "c": {"300 K": [0.076, 0.75, 6.8, 61], "600 K": [0.064, 0.64, 6.3, 60], "900 K": [0.062, 0.62, 6.1, 60]}}, "fermi_level_above_the_conduction_band_bottom_eV": {"300 K": [-0.09, -0.03, 0.04, 0.17], "600 K": [-0.26, -0.14, -0.01, 0.17], "900 K": [-0.45, -0.27, -0.08, 0.15]}, "conductivity_mass_in_electron_masses": {"300 K": [0.69, 0.7, 0.76, 0.85], "600 K": [0.8, 0.8, 0.81, 0.86], "900 K": [0.84, 0.84, 0.84, 0.87]}, "seebeck_mass_in_electron_masses": {"300 K": [1.5, 1.5, 1.9, 2.4], "600 K": [2.1, 2.1, 2.2, 2.1], "900 K": [2.1, 2.1, 2.1, 2.0]}, "highest_power_factor_over_relaxation_time_1e10_W_per_m_K2_s": {"300 K": 20, "600 K": 47, "900 K": 71}, "doping_at_that_power_factor_per_cm3": {"300 K": 5e+20, "600 K": 6e+20, "900 K": 8e+20}, "seebeck_coefficient_at_that_power_factor_microvolt_per_K": {"300 K": -114, "600 K": -149, "900 K": -162}, "gap_of_these_bands_eV": 3.07}, "ground_state": {"method": "r²SCAN", "program": "dft", "energy_above_hull_meV_per_atom": 0, "magnetic_order": "none"}, "notes_on_the_results": {"notes": ["The bands are r²SCAN's, corrected by a fit to HSE06's own levels at 38 k-points. Near the edges the fit misses a point that is left out of it by about 2 meV, on average.", "The bands have a gap of 3.07 eV, against a gap of 2.19 eV in r²SCAN with spin–orbit coupling.", "Within 0.3 eV of their bottom, the conduction bands have minima at a point near k = (0.5, 0.5, 0.1) (2 valleys), at Γ (one valley, 0.07 eV higher) and at Γ (one valley, 0.18 eV higher). Here k is in the reciprocal axes of the conventional cell. Valleys with a barrier of under 15 meV between them count as one."], "on_the_method": {"known_error": "In our only tests with gaps over 1 eV in r²SCAN, on three oxides and TiCoSb, whose gaps reach 2.2 eV, it fell short of all 14 measured coefficients, typically by a third."}}, "run_times": {"this_property": ["r²SCAN+SOC single point with band energies, 7 runs (16 atoms, 48 k-points): from 15 s (bands at 8 k-points) to 68 s (bands at 111 k-points) on 16 vCPUs (AMD EPYC), summing to 4.8 min.", "Gaussian-process model of a hybrid's correction to the bands, 3 runs: 5 to 9 s each on 4 vCPUs (Intel Xeon), summing to 22 s.", "HSE06+SOC single point with band energies, 2 runs (16 atoms, 3×3×3 k-mesh, light settings): 5.2 min (bands at 12 k-points) and 5.5 min (bands at 18 k-points) on 16 vCPUs (AMD EPYC).", "BoltzTraP2, band interpolation and Boltzmann transport (16 atoms, 32 bands, 436 irreducible k-points): 29 s on 4 vCPUs (Intel Xeon).", "BoltzTraP2, band interpolation and search for valleys (16 atoms, 32 bands, 436 irreducible k-points): 23 s on 4 vCPUs (Intel Xeon).", "Together these used 4.2 vCPU-hours."]}}